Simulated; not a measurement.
{"formula": "Cs3NaBe2Cl8", "space_group": "P-3m1", "property": "Bader charges", "method": {"name": "r²SCAN+rVV10, with Bader's analysis of the density", "program": "our DFT code", "known_error": "In our tests on over 100 crystals, our DFT code's and VASP's mean charges of an element differed by 0.01 e in the median, and by about 0.3 e at most, in perchlorates, where our DFT code's match a calculation with all the electrons."}, "notes": ["A Bader charge is not an oxidation state: in a salt it's usually smaller, and in an alloy it also counts how the atoms share the space.", "Our own script averages the atoms' charges, and gives any maximum of the density on a bond between two like atoms of a non-metal or metalloid to those atoms.", "The remaining notes are on the crystal's structure and ground state.", "The gap of a halide in r²SCAN+rVV10 is typically 25 to 35% too narrow, by our tests."], "structure": {"cell": {"a": 7.037, "c": 9.193}, "sites": [["Cs", "1a", 0, 0, 0], ["Cs", "2d", "1/3", "2/3", 0.347], ["Na", "1b", 0, 0, 0.5], ["Be", "2d", "1/3", "2/3", 0.7677], ["Cl", "2d", "1/3", "2/3", 0.9818], ["Cl", "6i", 0.1767, 0.8233, 0.6851]], "relaxed_in": "r²SCAN+rVV10", "starting_structure": "a calculated one, made by putting other elements into a structure from the Materials Project or the Crystallography Open Database and relaxing it with the learned potential PET-OMat"}, "values": {"mean_charges_e": {"Cs": 0.88, "Na": 0.88, "Be": 1.73, "Cl": -0.87}, "mean_basin_volumes_Å3": {"Cs": 37.3, "Na": 8.9, "Be": 1.8, "Cl": 33.7}}, "ground_state": {"method": "r²SCAN+rVV10", "program": "our DFT code", "energy_above_hull_meV_per_atom": 11, "magnetic_order": "none"}, "run_times": {"this_property": ["Our DFT code, r²SCAN+rVV10 single point with Bader charges (14 atoms, 108 k-points): 31 s on 4 vCPUs (Intel Xeon)."]}}